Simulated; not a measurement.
{"material": "amorphous SiO₂/largely crystalline HfO₂ with an oxide layer of 50% La and 50% Zr, at 3.6×10¹⁴ cations/cm²", "family": "thinner and thicker dipole layers between amorphous silica and largely crystalline hafnia", "design": {"dopant": "La", "codopant": "Zr", "share": 50, "cations": 4}, "added_cations_1e14_per_cm2": {"La": 1.81, "Zr": 1.81}, "method": "Learned potentials made this structure. NEP89 quenched the two films, and PET-MAD relaxed them, and then, with every mass set to 25 u, melted the middle of the stack at 5000 K, held it at 3200 K for 4.5 ps, cooled it to 1400 K in 9 ps and then to 100 K, and relaxed it. r²SCAN at 500 eV (PAW, Γ point, dipole correction) then relaxed it for up to 12 steps, towards 0.12 eV/Å. Atoms tagged 0 stayed where the potentials put them, and those tagged 2 moved as one body. The undoped stacks' and crystalline oxides' values were calculated beforehand in the DFT code, with the same PAW files. A threshold shift is the vacuum step of a blank, which is the same stack with a layer of HfO₂, less this stack's. The blank's layer has as many cations as this one. What HSE06 adds to the blank is taken from a blank with eight. No cell was tested for whether bonds still join the silica to the hafnia.", "check_against_measurements": "At this dose the method failed its check. With La, Al and Y, mean shifts from the blank were 0.165 V off, where predicting no shift gives 0.166, though the three came out in the measured order. From the stack with no layer, which wasn't the check's zero, they were 0.05 V off. The measured values were interpolated or scaled from other doses, and the other elements and quantities are unchecked at this one. Measured with La alone, in other stacks: −55 mV for each 10¹⁴/cm² (Suarez-Segovia et al., IEEE Electron Device Letters), and −0.35 V from a cap of unknown dose (Sato et al., VLSI Symposium 2008). No measured shift was compared for Zr.", "limits": "There is no silicon channel, gate metal or fixed charge, and the layer was put at the interface by hand. The potentials have no explicit long-range electrostatics. PET-MAD's energies favour large dipoles more than r²SCAN's do, so it probably exaggerates differences between layers. The slab's free faces can set its gap. The melt's height is fixed by an assumed volume for each oxide, which the added thickness mostly repeats.", "note": "This is one small glass. Its step scatters from glass to glass by 0.6 to 1.2 V, depending on the layer, so only the mean of many is a prediction. A state's shares are as the DFT code divides it among the atoms, and another division would give other shares.", "zero_of_the_shifts": "The blank only adds HfO₂ to HfO₂, which should shift nothing, yet its vacuum step lies 0.21 ± 0.05 V from that of the stack with no layer, for an unknown cause. So the zero of these shifts is unsure by about that much, and those from the blank were mostly more negative than the measured ones.", "threshold_shift_of_all_cells_V": {"mean": -0.257, "standard_error": 0.071, "cells": 127, "mean_from_the_stack_with_no_layer": -0.046}, "r2SCAN": {"vacuum_step_hafnia_less_silica_eV": -1.562, "slab_gap_eV": 4.143, "highest_filled_state_shares": {"O": 0.94, "Si": 0.0, "Hf": 0.05, "Zr": 0.0, "La": 0.01}, "lowest_empty_state_shares": {"O": 0.42, "Si": 0.0, "Hf": 0.56, "Zr": 0.01, "La": 0.01}, "threshold_shift_V": 0.151, "largest_force_left_eV_per_angstrom": 0.099, "dopants": {"La": {"effective_coordination_number": 4.8, "oxygen_bond_angstrom": 2.383, "share_of_its_oxygens_on_Si": 0.4, "share_of_its_oxygens_on_Hf": 0.6}, "Zr": {"effective_coordination_number": 4.44, "oxygen_bond_angstrom": 2.027, "share_of_its_oxygens_on_Si": 0.3, "share_of_its_oxygens_on_Hf": 0.6}}, "Si_O_Si_bridges": 42, "oxygens_on_one_Si": 12, "O_O_bonds": 0}, "structure_from_the_learned_potentials": {"cell_angstrom": [10.5, 10.5, 28.0], "elements": "O Si O Si O O Si Si O Si O Si O O O O Si O O O O Si Si O O O Si O O O O O Si O O O O Si O O O O Si O O Si Si Si O O O Si O O Si O O O O O O Si Si O O O O O Si Si Si Si O Hf O O Hf O O O Hf Hf O O O Hf O Hf O Hf O O Hf O O O O Hf O O O O O Hf Hf O O Hf Hf O O Hf Hf O Hf O O Hf O O O O O O O O Hf O Hf O Hf O O O O O O Hf O O O Hf Hf Hf O O O O O Zr O La O La Zr", "tags": "00111000011111000101011110011001010101110110101111110011011000000000001111222222211212111121222212111111212122222222212111122221112212121111211111111111111", "positions_angstrom": [[10.264, 2.8, 5.415], [2.263, 7.018, 6.959], [4.747, 5.414, 12.105], [8.461, 0.23, 15.981], [4.221, 7.453, 10.611], [3.798, 2.827, 8.204], [10.419, 5.594, 7.454], [8.931, 3.667, 5.923], [3.517, 6.931, 5.956], [5.459, 6.527, 11.142], [4.532, 1.134, 9.964], [4.542, 2.704, 9.65], [2.307, 6.285, 17.657], [5.588, 9.614, 11.069], [2.628, 7.058, 8.539], [5.298, 7.05, 7.78], [6.586, 6.3, 8.372], [7.498, 2.714, 12.011], [7.691, 7.498, 8.437], [8.876, 6.597, 10.542], [1.378, 5.684, 6.776], [1.843, 0.382, 12.358], [4.887, 10.039, 12.496], [8.409, 5.435, 12.764], [2.735, 4.218, 13.243], [4.754, 1.205, 6.263], [3.985, 2.627, 6.6], [7.209, 0.815, 10.124], [1.602, 8.226, 10.537], [5.816, 10.239, 8.233], [1.142, 0.468, 6.045], [6.66, 7.223, 11.949], [9.658, 3.0, 8.485], [3.398, 0.063, 12.106], [2.437, 2.69, 6.051], [1.614, 1.979, 12.603], [10.167, 6.987, 8.231], [8.262, 6.879, 12.022], [6.133, 3.131, 9.731], [4.823, 8.928, 13.646], [7.506, 3.908, 5.137], [0.882, 0.086, 11.069], [5.785, 0.116, 9.817], [3.308, 9.922, 7.355], [8.923, 2.675, 9.863], [5.055, 7.336, 6.193], [0.677, 9.446, 9.945], [9.081, 7.554, 9.276], [6.152, 5.816, 9.85], [8.512, 3.602, 15.145], [9.617, 8.985, 9.8], [3.337, 4.681, 11.769], [1.452, 8.335, 6.451], [1.031, 9.946, 8.451], [2.702, 7.106, 10.148], [3.649, 3.445, 10.776], [5.306, 8.948, 5.969], [2.364, 5.716, 10.96], [8.518, 0.675, 14.423], [5.923, 6.235, 5.327], [10.247, 4.506, 8.637], [1.723, 9.815, 7.03], [6.281, 4.722, 5.898], [6.855, 5.044, 7.388], [4.933, 3.802, 5.97], [8.547, 2.899, 7.306], [9.44, 5.187, 6.233], [0.447, 2.175, 7.9], [0.943, 2.064, 6.33], [4.836, 10.209, 6.927], [2.044, 2.839, 13.88], [7.432, 2.385, 10.423], [6.501, 5.609, 16.864], [9.391, 9.35, 18.571], [0.543, 6.379, 22.799], [0.538, 8.82, 22.861], [9.292, 2.433, 22.438], [2.288, 6.428, 20.841], [4.038, 6.378, 22.798], [2.289, 1.18, 20.857], [2.288, 7.674, 22.43], [4.278, 2.513, 16.341], [4.155, 7.744, 19.268], [9.289, 9.153, 21.048], [6.057, 2.68, 17.984], [5.791, 2.432, 22.439], [4.072, 0.078, 19.316], [2.244, 0.827, 18.692], [8.608, 1.611, 16.841], [2.385, 4.291, 18.378], [5.786, 6.432, 20.84], [8.6, 6.827, 15.265], [0.542, 5.015, 21.323], [2.289, 3.898, 21.041], [7.54, 8.821, 22.863], [0.54, 3.577, 22.857], [7.437, 5.475, 19.275], [9.289, 7.676, 22.431], [4.805, 0.635, 16.857], [4.146, 4.994, 19.154], [7.53, 10.274, 19.105], [0.64, 6.144, 13.989], [9.063, 8.044, 12.761], [9.355, 5.931, 18.699], [4.04, 10.267, 21.339], [0.149, 5.169, 16.476], [9.292, 6.428, 20.844], [9.424, 5.276, 14.387], [7.541, 10.268, 21.341], [5.791, 3.903, 21.044], [7.541, 1.135, 22.816], [2.29, 2.43, 22.439], [0.54, 10.267, 21.34], [9.293, 3.898, 21.039], [7.543, 5.015, 21.32], [0.543, 1.133, 22.815], [4.038, 8.819, 22.859], [5.812, 0.825, 18.666], [4.041, 1.133, 22.814], [3.109, 4.253, 16.423], [3.447, 2.463, 18.285], [5.735, 0.809, 13.154], [1.06, 2.443, 17.83], [5.791, 9.157, 21.051], [7.543, 3.578, 22.854], [5.79, 1.184, 20.857], [5.789, 7.675, 22.43], [8.938, 4.054, 17.807], [5.508, 6.404, 18.703], [1.439, 10.106, 13.704], [4.039, 5.014, 21.322], [2.289, 9.153, 21.048], [7.184, 9.727, 16.146], [9.29, 1.179, 20.858], [0.084, 7.726, 18.802], [7.538, 6.38, 22.794], [0.455, 10.431, 19.255], [10.185, 3.059, 16.566], [0.595, 4.96, 19.244], [2.33, 9.535, 17.714], [4.039, 3.576, 22.855], [7.164, 7.7, 16.333], [2.266, 7.848, 18.859], [7.208, 3.786, 16.823], [2.188, 7.684, 15.381], [9.678, 9.769, 16.577], [5.293, 7.758, 16.969], [0.759, 3.338, 14.767], [5.979, 2.938, 15.286], [7.112, 2.006, 13.775], [8.178, 7.659, 18.019], [3.868, 9.234, 15.665], [3.069, 2.004, 14.845], [0.044, 8.538, 14.33], [1.894, 5.78, 15.56]]}, "structure_after_r2SCAN": {"cell_angstrom": [10.5, 10.5, 28.0], "elements": "O Si O Si O O Si Si O Si O Si O O O O Si O O O O Si Si O O O Si O O O O O Si O O O O Si O O O O Si O O Si Si Si O O O Si O O Si O O O O O O Si Si O O O O O Si Si Si Si O Hf O O Hf O O O Hf Hf O O O Hf O Hf O Hf O O Hf O O O O Hf O O O O O Hf Hf O O Hf Hf O O Hf Hf O Hf O O Hf O O O O O O O O Hf O Hf O Hf O O O O O O Hf O O O Hf Hf Hf O O O O O Zr O La O La Zr", "tags": "00111000011111000101011110011001010101110110101111110011011000000000001111222222211212111121222212111111212122222222212111122221112212121111211111111111111", "positions_angstrom": [[10.264, 2.8, 5.415], [2.263, 7.018, 6.959], [4.675, 5.393, 12.088], [8.256, 0.185, 15.86], [4.141, 7.44, 10.626], [3.798, 2.827, 8.204], [10.419, 5.594, 7.454], [8.931, 3.667, 5.923], [3.517, 6.931, 5.956], [5.382, 6.503, 11.112], [4.532, 1.124, 9.974], [4.532, 2.691, 9.648], [2.015, 6.222, 17.492], [5.577, 9.567, 11.019], [2.628, 7.058, 8.539], [5.298, 7.05, 7.78], [6.586, 6.3, 8.372], [7.443, 2.739, 11.989], [7.691, 7.498, 8.437], [8.851, 6.571, 10.51], [1.378, 5.684, 6.776], [1.814, 0.305, 12.333], [4.864, 9.977, 12.439], [8.223, 5.42, 12.676], [2.618, 4.178, 13.208], [4.754, 1.205, 6.263], [3.985, 2.627, 6.6], [7.202, 0.812, 10.135], [1.512, 8.165, 10.518], [5.816, 10.239, 8.233], [1.142, 0.468, 6.045], [6.574, 7.242, 11.88], [9.658, 3.0, 8.485], [3.351, -0.052, 12.048], [2.437, 2.69, 6.051], [1.571, 1.908, 12.502], [10.167, 6.987, 8.231], [8.159, 6.868, 11.949], [6.119, 3.122, 9.702], [4.819, 8.858, 13.585], [7.506, 3.908, 5.137], [0.82, 0.015, 11.077], [5.784, 0.11, 9.81], [3.308, 9.922, 7.355], [8.911, 2.677, 9.858], [5.055, 7.336, 6.193], [0.635, 9.415, 9.922], [9.074, 7.548, 9.263], [6.094, 5.797, 9.829], [8.272, 3.566, 15.039], [9.572, 8.99, 9.772], [3.27, 4.647, 11.748], [1.452, 8.335, 6.451], [1.031, 9.946, 8.451], [2.637, 7.073, 10.143], [3.625, 3.413, 10.775], [5.306, 8.948, 5.969], [2.299, 5.673, 10.932], [8.393, 0.65, 14.317], [5.923, 6.235, 5.327], [10.247, 4.506, 8.637], [1.723, 9.815, 7.03], [6.281, 4.722, 5.898], [6.855, 5.044, 7.388], [4.933, 3.802, 5.97], [8.547, 2.899, 7.306], [9.44, 5.187, 6.233], [0.447, 2.175, 7.9], [0.943, 2.064, 6.33], [4.836, 10.209, 6.927], [1.906, 2.775, 13.799], [7.414, 2.387, 10.408], [6.182, 5.598, 16.674], [9.062, 9.284, 18.423], [0.215, 6.305, 22.621], [0.21, 8.747, 22.682], [8.965, 2.359, 22.26], [1.961, 6.354, 20.662], [3.71, 6.304, 22.619], [1.962, 1.107, 20.678], [1.961, 7.6, 22.251], [4.078, 2.488, 16.258], [3.818, 7.688, 19.133], [8.961, 9.079, 20.869], [5.778, 2.631, 17.854], [5.464, 2.359, 22.26], [3.757, 0.002, 19.145], [1.937, 0.756, 18.516], [8.361, 1.554, 16.739], [2.08, 4.226, 18.224], [5.458, 6.358, 20.662], [8.385, 6.823, 15.196], [0.214, 4.942, 21.144], [1.962, 3.825, 20.863], [7.213, 8.747, 22.684], [0.212, 3.504, 22.679], [7.108, 5.359, 19.069], [8.962, 7.603, 22.253], [4.526, 0.582, 16.718], [3.839, 4.946, 18.988], [7.207, 10.202, 18.956], [0.405, 6.083, 13.87], [8.938, 8.043, 12.691], [9.04, 5.89, 18.543], [3.712, 10.193, 21.16], [-0.052, 5.059, 16.288], [8.965, 6.355, 20.665], [9.187, 5.266, 14.323], [7.213, 10.195, 21.163], [5.464, 3.829, 20.865], [7.213, 1.062, 22.637], [1.963, 2.357, 22.26], [0.212, 10.194, 21.161], [8.966, 3.825, 20.861], [7.216, 4.941, 21.142], [0.216, 1.06, 22.637], [3.71, 8.745, 22.681], [5.501, 0.76, 18.519], [3.713, 1.059, 22.636], [2.873, 4.182, 16.296], [3.168, 2.404, 18.168], [5.642, 0.788, 13.08], [0.785, 2.366, 17.679], [5.463, 9.083, 20.873], [7.216, 3.504, 22.675], [5.463, 1.111, 20.678], [5.461, 7.601, 22.251], [8.705, 4.027, 17.636], [5.18, 6.392, 18.522], [1.44, 10.045, 13.71], [3.712, 4.941, 21.144], [1.961, 9.08, 20.87], [6.966, 9.708, 16.018], [8.963, 1.106, 20.679], [-0.236, 7.655, 18.618], [7.21, 6.306, 22.615], [0.154, 10.334, 19.088], [9.93, 2.987, 16.398], [0.284, 4.91, 19.074], [2.027, 9.472, 17.519], [3.712, 3.502, 22.676], [6.84, 7.681, 16.159], [1.947, 7.793, 18.67], [6.936, 3.792, 16.75], [1.994, 7.605, 15.218], [9.463, 9.715, 16.45], [4.984, 7.775, 16.816], [0.582, 3.217, 14.637], [5.77, 2.927, 15.197], [6.991, 2.02, 13.726], [7.828, 7.615, 17.88], [3.53, 9.304, 15.41], [2.917, 1.919, 14.751], [-0.121, 8.515, 14.269], [1.699, 5.699, 15.394]]}, "run_times": ["melt and quench of 2 cells with the learned potential PET-MAD, 64 runs (155 atoms): 3,767 to 5,596 s each on 4 vCPUs (AMD EPYC, Intel Xeon).", "r²SCAN relaxation, 128 runs (155 atoms): 109 to 782 s each on 16 vCPUs (AMD EPYC, Intel Xeon).", "HSE06 single point, 3 runs (155 atoms): 532 to 714 s each on 16 vCPUs (AMD EPYC, Intel Xeon)."]}